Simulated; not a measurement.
{"formula": "TlPaOBr4", "space_group": "C2/m", "property": "effective masses", "method": {"name": "r²SCAN+rVV10 without spin–orbit coupling or phonons, as the bare bands' conductivity masses, averaged over each edge's carriers at 300 K", "program": "The DFT code and BoltzTraP2 26.3.1"}, "notes": ["The layers lie in the bc plane.", "A carrier's mass is the harmonic mean over directions.", "The distance to the next band is the least at one k-point, among the states within 0.1 eV of the edge.", "A density-of-states mass gives the effective density of states at 300 K, and can lie under the conductivity mass where a band isn't parabolic.", "Values are capped at 50 mₑ. A heavier mass is only rough, and the interpolation's noise can make it far too light.", "In reality an actinide's 5f bands are much changed by spin–orbit coupling and by correlation, which are left out, so the figures for any edge that is made of them are only a rough guide.", "Coordinates of k are in the reciprocal axes of the conventional cell.", "The remaining notes are on the crystal's structure and ground state.", "Few compounds of Pa have been made, so a missing competing phase is likelier than usual.", "Where empty 5f levels set the gap, that in r²SCAN+rVV10 can be far narrower than a hybrid functional's, and we haven't tested it against measurement.", "With spin–orbit coupling a gap in r²SCAN+rVV10 is usually too narrow, so it needn't be nearer the real one than the gap without."], "caution": "Some of these results are doubtful; see the notes after them.", "structure": {"cell": {"a": 13.398, "b": 4.147, "c": 7.993, "beta": 107.53}, "sites": [["Tl", "2a", 0, 0, 0], ["Pa", "2d", 0, 0.5, 0.5], ["O", "2c", 0, 0, 0.5], ["Br", "4i", 0.3512, 0, 0.174], ["Br", "4i", 0.3531, 0, 0.6787]], "relaxed_in": "r²SCAN+rVV10", "starting_structure": "a calculated one, made by putting other elements into a structure from the Materials Project or the Crystallography Open Database and relaxing it with the learned potential PET-OMat"}, "values": {"electron_mass_mₑ": 20, "electron_masses_by_direction_mₑ": {"along b": 10, "along c": 21, "normal to the bc plane": "over 50"}, "electron_mass_within_layers_mₑ": 14, "electron_density_of_states_mass_mₑ": 14, "effective_density_of_conduction_states_at_300_K_per_cm3": 1.4e+21, "conduction_bottom_at": "zone-boundary point k = (0.5, 0.5, −0.5)", "distance_to_the_next_conduction_band_eV": 0.18, "hole_mass_mₑ": 2.1, "hole_masses_by_direction_mₑ": {"at 3° from the normal to the ab plane": 1.2, "at 3° from a": 3.0, "along b": 3.3}, "hole_mass_within_layers_mₑ": 1.9, "hole_density_of_states_mass_mₑ": 3.7, "effective_density_of_valence_states_at_300_K_per_cm3": 1.8e+20, "valence_top_at": "zone-boundary point k = (0, 0, 0.5)", "distance_to_the_next_valence_band_eV": 0.21}, "ground_state": {"method": "r²SCAN+rVV10", "program": "dft", "energy_above_hull_meV_per_atom": 0, "magnetic_order": "none"}, "notes_on_the_results": {"notes": ["Electrons, whose edge lies at the zone-boundary point k = (0.5, 0.5, −0.5): 10.2 mₑ along b, 20.7 along c and 610 normal to the bc plane, with a harmonic mean of 20.3. Within the layers the mass runs from 10.2 mₑ along b to 20.7 along c, with a harmonic mean of 13.7. Their density-of-states mass, with all bands and valleys, is 14.4 mₑ. At the edge's own wavevector, the next band lies 0.19 eV higher. Among the states within 0.1 eV of the edge, that vertical distance falls to about 0.18 eV."], "on_the_method": {"known_error": "We have no test on bands as narrow as its electrons', whose masses depend strongly on the functional, and whose real carriers often hop as small polarons."}}, "run_times": {"this_property": ["r²SCAN+rVV10 single point with band energies, 2 runs (7 atoms, 60 k-points): 5 s (bands at 2 k-points) and 19 s (bands at 72 k-points) on 4 vCPUs.", "r²SCAN+rVV10 single point with band energies, 4 runs (7 atoms, 60 k-points): from 7 s (bands at 320 k-points) to 15 s (bands at 262 k-points) on 16 vCPUs, summing to 42 s.", "BoltzTraP2, band interpolation and Boltzmann transport (7 atoms, 8 bands, 592 irreducible k-points): 10 s on 4 vCPUs (AMD EPYC).", "Together these used 13 vCPU-minutes."]}}